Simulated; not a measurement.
{"material": "amorphous P₁₀Se₇₇S₁₃", "nominal_atomic_percent": {"P": 10.0, "S": 13.0, "Se": 77.0}, "how_its_cells_were_made": "A learned potential (a NEP) cooled 6 melts of about 100 atoms (starting temperature 1200 K) at 0.7 K/ps, under 0.3 GPa, and another, PET-MAD, annealed them. VASP, in r²SCAN+rVV10 without spin, then relaxed each glass's atoms and volume at 0 K. The melts were cooled under a load, which was chosen to bring six trial glasses near their measured densities. So fast a quench leaves more disorder than a real glass has, and the composition may really crystallise or unmix.", "cell": "Number 4 of 6. One cell's values scatter about the glass's.", "atoms_in_the_cell": {"P": 10, "S": 13, "Se": 77}, "structure": {"method": "A learned potential's quench, last relaxed in r²SCAN+rVV10 by our DFT code.", "cubic_cell_side_angstrom": 14.663, "positions_angstrom": {"P": [[12.94, 4.44, 12.61], [12.86, 1.06, 12.3], [13.7, 12.62, 11.98], [6.63, 0.86, 9.62], [3.6, 11.57, 1.3], [11.87, 9.79, 11.93], [4.73, 4.01, 1.65], [9.84, 2.22, 8.96], [2.0, 12.61, 6.2], [14.65, 6.18, 3.25]], "S": [[13.21, 2.61, 13.71], [13.53, 3.85, 7.66], [11.18, 4.79, 11.9], [14.31, 13.76, 10.25], [13.27, 12.72, 2.37], [13.33, 9.8, 13.46], [13.6, 14.13, 13.48], [1.64, 5.2, 11.83], [11.8, 1.13, 6.16], [11.11, 0.73, 11.53], [7.34, 7.6, 11.96], [14.13, 5.63, 6.86], [6.49, 2.71, 10.19]], "Se": [[5.88, 5.9, 11.97], [13.55, 2.81, 2.53], [10.83, 9.39, 6.29], [0.55, 9.25, 12.29], [6.29, 10.26, 9.76], [8.03, 4.98, 7.44], [1.65, 12.2, 0.24], [0.39, 1.11, 1.96], [8.16, 14.21, 1.31], [6.5, 10.76, 5.57], [8.66, 0.21, 8.87], [3.49, 11.79, 7.73], [2.65, 4.59, 0.84], [14.64, 9.79, 10.1], [4.26, 4.77, 3.77], [3.81, 3.14, 7.41], [6.18, 13.95, 11.26], [12.29, 10.68, 4.95], [9.9, 0.5, 5.24], [9.22, 3.74, 0.85], [7.89, 9.1, 2.4], [11.28, 13.66, 2.12], [7.27, 8.49, 8.59], [2.43, 12.38, 12.71], [10.14, 9.76, 2.11], [9.72, 3.31, 6.96], [5.36, 12.15, 0.33], [6.86, 4.6, 13.69], [0.72, 6.67, 8.36], [11.67, 0.9, 8.39], [14.64, 12.16, 7.11], [11.54, 12.07, 11.5], [10.13, 11.1, 0.19], [6.18, 5.65, 1.03], [2.72, 14.65, 12.22], [7.68, 12.58, 6.44], [13.81, 5.86, 14.21], [4.76, 6.66, 7.87], [3.28, 9.36, 2.02], [14.42, 4.46, 10.89], [6.63, 10.89, 3.2], [7.45, 1.27, 2.76], [12.44, 7.07, 3.82], [8.07, 0.64, 13.88], [14.59, 14.08, 3.5], [2.4, 14.65, 5.87], [4.65, 9.42, 13.04], [0.28, 4.07, 3.98], [9.9, 2.09, 13.96], [11.82, 6.83, 0.28], [2.42, 2.68, 14.18], [9.98, 9.47, 13.12], [1.97, 8.33, 0.41], [9.42, 2.56, 2.88], [2.64, 9.6, 7.73], [0.32, 2.24, 7.12], [2.02, 2.44, 8.76], [3.67, 12.61, 3.29], [4.23, 9.64, 10.72], [6.37, 14.52, 6.07], [1.4, 7.28, 4.36], [11.29, 5.69, 2.27], [3.07, 3.54, 12.06], [8.65, 7.42, 10.25], [5.1, 0.12, 8.0], [10.06, 13.11, 4.07], [2.02, 11.19, 4.39], [7.6, 5.37, 5.22], [3.08, 5.27, 6.81], [10.18, 7.72, 4.84], [3.65, 7.38, 13.69], [13.53, 7.9, 9.33], [14.53, 1.27, 10.8], [4.25, 8.4, 6.44], [14.33, 10.1, 5.98], [6.02, 3.63, 4.81], [4.96, 0.53, 12.78]]}}, "density": {"method": "The volume that VASP's r²SCAN+rVV10 gave after the learned potential's quench.", "known_error": "It was about 4% under the measured density in 32 chalcogenide glasses and films.", "g_per_cm3": 3.59}, "thermal_conductivity": {"method": "Calculated by the harmonic theory of Allen and Feldman, in r²SCAN+rVV10 without spin, by our plane-wave PAW DFT code. That relaxed the cell's atoms again at its volume, to 0.003 eV/Å, and found its force constants by perturbation theory, at 300 eV and Γ. They were interpolated to 4×4×4 wavevectors, with the long-ranged forces of the Born charges. A mode's diffusivity sums its couplings to the others by the heat flux, and we gave that sum's delta function a Gaussian's standard deviation of 0.4 meV, which is four spacings of the lower half of the modes. The modes have Bose–Einstein statistics, and the structure is frozen at every temperature. Anharmonicity, the long free paths of sound waves, any electrons' heat and a film's interfaces are left out.", "known_error": "It usually reads low, and it failed its check on changes. For about 35 chalcogenide glasses and films at room temperature, it gave a median of about 0.75 of the measured value, and 0.6 to 1.15 for eight in ten. Most bulk selenides read about 0.7, as did Ge₂Sb₂Te₅, the best-measured film, while one laboratory's films and two Te-rich glasses mostly read high. It followed the changes among bulk Ge–Ga–Se glasses, but among like tellurides it did worse than assuming none. Other temperatures are unchecked, and many such glasses soften or crystallise below 600 K.", "at_300_k_w_per_m_k": 0.115, "along_x_y_and_z_at_300_k_w_per_m_k": [0.107, 0.113, 0.124], "by_temperature_w_per_m_k": {"100 K": 0.106, "150 K": 0.111, "200 K": 0.113, "250 K": 0.114, "300 K": 0.115, "400 K": 0.115, "500 K": 0.115, "600 K": 0.116}}, "dielectric_response": {"method": "Perturbation theory in r²SCAN+rVV10 by our DFT code, on one shifted k-point, with the ions' part from the harmonic modes at Γ. One soft mode can dominate that part in a cell.", "known_error": "These weren't checked against measurements, and defect levels in a quenched cell's gap can inflate them. In 99 chalcogenide cells the electronic constant was a median 6% above that of a method in VASP, and the static one 9%.", "electronic_dielectric_constant": 6.28, "static_dielectric_constant": 7.76, "mean_born_charges_e": {"P": 1.75, "S": -0.72, "Se": -0.11}}, "run_times": ["r²SCAN+rVV10 relaxation, perturbation theory with a field and Allen–Feldman sums in our DFT code (100 atoms): 1,122 s on 16 vCPUs (AMD EPYC)."]}